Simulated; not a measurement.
{"formula": "KUTiO5", "space_group": "C2/c", "property": "band gap", "method": {"name": "HSE06, without phonons or spin–orbit coupling", "program": "dft", "known_error": "We have no test on such magnets, and in our tests on four magnetic dioxides of actinides HSE06 missed the measured gap by 0.3 eV on average."}, "notes": ["Spin–orbit coupling, which is left out, splits a partly filled f shell, and may change this gap markedly.", "Coordinates of k are in the reciprocal axes of the conventional cell.", "The remaining notes are on the crystal's structure and ground state.", "The ground state's moments on uranium are the spins alone, without the orbital moments that spin–orbit coupling brings. The real moments on uranium, and their order, may be quite different, or they may vanish.", "r²SCAN+U can choose the wrong magnetic order, or give one to a crystal that really has none."], "structure": {"cell": {"a": 7.436, "b": 9.794, "c": 7.978, "beta": 114.96}, "sites": [["K", "4e", 0, 0.3323, 0.25], ["U", "4a", 0, 0, 0], ["Ti", "4e", 0, 0.6867, 0.25], ["O", "4e", 0, 0.0661, 0.25], ["O", "8f", 0.09, 0.2041, 0.6145], ["O", "8f", 0.1945, 0.4275, 0.9002]], "relaxed_in": "r²SCAN+U (U = 1 eV on uranium and 1.4 eV on Ti)", "starting_structure": "a calculated one from the Alexandria database"}, "values": {"band_gap_eV": 3.81, "gap_type": "direct", "valence_top_at": "Γ", "conduction_bottom_at": "Γ", "least_direct_gap_eV": 3.81, "band_gap_with_spin_orbit_eV": null, "sizes_of_the_largest_moments_within_atomic_spheres_μB": {"U": 0.88}}, "ground_state": {"method": "r²SCAN+U", "program": "dft", "energy_above_hull_meV_per_atom": 34, "band_gap_eV": 2.5, "band_gap_with_spin_orbit_eV": 2.2, "magnetic_order": "antiferromagnetic"}, "notes_on_the_results": {"notes": ["The valence bands are as high at the zone-boundary point k = (0.5, 0.5, 0), to within 0.01 eV.", "HSE06 with spin–orbit coupling isn't set up here for magnets. The change that the coupling makes in r²SCAN+U would leave a gap of 3.51 eV, but what it does to this partly filled shell there needn't hold in HSE06."]}, "run_times": {"this_property": ["HSE06 single point with band energies, 2 runs (16 atoms, 30 k-points, spin-polarised): 5.8 min (bands at 4 k-points) and 9.5 min (bands at 6 k-points) on 16 vCPUs (Intel Xeon).", "PBEsol+U single point, 2 runs (16 atoms, 12 k-points, spin-polarised): 15 to 22 s each on 4 vCPUs (Intel Xeon).", "PBEsol+U search for the lowest filling of the orbitals (16 atoms, 12 k-points, spin-polarised, light settings): 28 s on 4 vCPUs (Intel Xeon).", "Together these used 4.2 vCPU-hours."]}}